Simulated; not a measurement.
{"formula": "CaMn2HfO6", "space_group": "R3", "property": "relaxed structure and formation energy", "method": {"name": "r²SCAN+U (U = 1.7 eV on Mn)", "program": "dft", "known_error": "On oxides and halides with a U in our tests, it missed measured formation enthalpies by 0.03 eV per atom and volumes by 1% on average. Its competing phases and elements may have used one too. Put on one zero, their energies agreed within 0.13 meV per atom in nine of ten, but about one magnetic run in fifty ended in another state."}, "notes": ["A learned potential took the relaxation's first steps, and DFT finished it. No distortion of lower symmetry was looked for, except any that an order of spins or orbitals brings, so the crystal may be unstable against one.", "The values with spin–orbit coupling rest on a further run, with no atom moved and the spins started along c. All the others leave it out.", "The hull is built from a list of measured and predicted phases of these elements, in the same method. Most of those were relaxed by a learned potential and then loosely by DFT, which in a few left the potential's cell as it was.", "The energies of the metals with a U, and of O₂, F₂ and Cl₂, each have a shift that is fitted to measured formation enthalpies.", "A label such as Mn1 counts that element's sites, in the structure's order.", "The formation energy is relative to fcc Ca, Mn's fitted energy, hcp Hf and O₂'s fitted energy.", "Our list of phases has no other structure of this formula, so none was compared.", "In our tests on oxides, the gap in r²SCAN with a U missed measured ones by 0.5 eV on average, and was about as often too wide as too narrow.", "r²SCAN+U can choose the wrong magnetic order, or give one to a crystal that really has none."], "values": {"formation_energy_eV_per_atom": -2.827, "energy_above_hull_meV_per_atom": 72, "band_gap_eV": 0.79, "gap_is_direct": false, "least_direct_gap_eV": 1.08, "density_g_per_cm3": 6.07, "volume_Å3_per_atom": 11.6, "magnetic_order": "ferromagnetic", "kind_of_order_is_decided_in_this_method": true, "net_moment_μB_per_formula_unit": 8.0, "formation_energy_with_spin_orbit_eV_per_atom": -2.826, "band_gap_with_spin_orbit_eV": 0.79, "dimensions_of_bonding": 3, "is_polar": true, "nearest_neighbours_Å": {"Mn–O": 1.91, "Hf–O": 2.06, "Ca–O": 2.29}, "neighbours": {"Ca": "6 O (3 at 2.29 and 3 at 2.44 Å) [CaO₆ octahedron, angles 68 to 111°; 3 more O at 3.19 Å]", "Mn1": "6 O (3 at 1.91 and 3 at 1.99 Å) [MnO₆ octahedron, angles 83 to 96°]", "Mn2": "6 O (3 at 2.09 and 3 at 2.22 Å) [MnO₆ octahedron, angles 76 to 99°]", "Hf": "6 O (3 at 2.06 and 3 at 2.13 Å) [HfO₆ octahedron, angles 76 to 107°]", "O1": "2 Mn at 1.99 and 2.09 Å, 1 Hf at 2.06 Å and 1 Ca at 2.44 Å", "O2": "2 Mn at 1.91 and 2.22 Å, 1 Hf at 2.13 Å and 1 Ca at 2.29 Å"}, "shortest_distances_of_other_pairs_Å": {"Mn–Hf": 3.01, "Ca–Mn": 3.08, "Ca–Hf": 3.73, "Mn–Mn": 3.78}, "lowest_mixture_of_other_formulas": [{"formula": "CaMn2O4", "space_group": "Pbcm", "share_of_atoms": 0.7, "formation_energy_eV_per_atom": -2.469}, {"formula": "HfO2", "space_group": "P2_1/c", "share_of_atoms": 0.3, "formation_energy_eV_per_atom": -3.9, "structure_is_from": "the Materials Project"}], "energy_above_that_mixture_meV_per_atom": 72}, "structure": {"cell": {"a": 5.295, "c": 14.338}, "sites": [["Ca", "3a", 0, 0, 0], ["Mn", "3a", 0, 0, 0.2149], ["Mn", "3a", 0, 0, 0.7269], ["Hf", "3a", 0, 0, 0.5172], ["O", "9b", 0.0412, 0.3639, 0.7969], ["O", "9b", 0.0815, 0.7421, 0.2845]], "relaxed_in": "r²SCAN+U (U = 1.7 eV on Mn)", "before_relaxation": {"source": "a calculated one from the Alexandria database", "space_group": "R3", "cell": {"a": 5.352, "c": 14.551}, "sites": [["Ca", "3a", 0, 0, 0], ["Mn", "3a", 0, 0, 0.2135], ["Mn", "3a", 0, 0, 0.7256], ["Hf", "3a", 0, 0, 0.5172], ["O", "9b", 0.0367, 0.3639, 0.7953], ["O", "9b", 0.0803, 0.7371, 0.2831]]}}, "notes_on_the_results": {"notes": ["Through its 6 O, Ca shares a face with 1 Mn, edges with 3 Mn, and corners with 3 Mn and 6 Hf. Through its 6 O, Mn1 shares a face with 1 Ca, edges with 3 Hf, and corners with 3 Ca and 6 Mn (Mn–O–Mn 136 to 150°). Through its 6 O, Mn2 shares a face with 1 Hf, edges with 3 Ca, and corners with 6 Mn (Mn–O–Mn 136 to 150°) and 3 Hf. Through its 6 O, Hf shares a face with 1 Mn, edges with 3 Mn, and corners with 6 Ca and 3 Mn.", "Occupations of the d shells' natural orbitals, out of 1 for each spin, with U = 1.7 eV on Mn: Mn1, majority 0.99 × 3, 0.57 × 2 and minority 0.27 × 2, 0.11 × 2, 0.10; Mn2, majority 0.99 × 3, 0.94 × 2 and minority 0.10 × 2, 0.04 × 3.", "The band gap is indirect, from the zone-boundary point k = (0.5, 0, 0.5) to the zone-boundary point k = (0, 0.5, 1). Both edges of the gap belong to the majority spin. The least direct gap within one spin lies at a point near k = (0.53, −0.09, 0.37). Here k is in the reciprocal axes of the conventional cell."]}, "run_times": {"relaxation_and_ground_state": ["The learned potential PET-OMat, first guess at the structure, which DFT may not use (10 atoms): 9 s on 4 vCPUs (Intel Xeon).", "r²SCAN+U single point, 5 runs (10 atoms, spin-polarised): from 15 s (98 k-points) to 45 s (7×7×7 k-mesh) on 4 vCPUs, summing to 2.2 min.", "r²SCAN+U single point, 8 runs (spin-polarised): from 13 s (20 atoms, 98 k-points, light settings) to 65 s (20 atoms, 200 k-points) on 16 vCPUs (AMD EPYC), summing to 3.8 min.", "r²SCAN+U relaxation, 4 runs (spin-polarised): from 15 s (10 atoms, 98 k-points, 9 steps) to 28 s (10 atoms, 196 k-points, 6 steps) on 16 vCPUs, summing to 89 s.", "r²SCAN+U single point with band energies, 3 runs (10 atoms, 400 k-points, spin-polarised): from 17 s (bands at 44 k-points) to 29 s (bands at 173 k-points) on 16 vCPUs (AMD EPYC), summing to 66 s.", "r²SCAN+U single point with band energies (10 atoms, 100 k-points, bands at 18 k-points, spin-polarised): 24 s on 4 vCPUs (AMD EPYC).", "r²SCAN+U+SOC single point with band energies (10 atoms, 100 k-points, bands at 18 k-points): 46 s on 16 vCPUs (AMD EPYC).", "Together these used 2.1 vCPU-hours."]}}